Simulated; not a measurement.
{"formula": "Na3NiMn3S8", "space_group": "R-3m", "property": "orbital make-up of the electronic states", "method": {"name": "r²SCAN, with Löwdin's projections of the states", "program": "our DFT code", "known_error": "In our tests on 61 crystals, our DFT code and VASP agreed within 0.05 eV on a centre and 1 point on a share nine times in ten, but another choice of orbitals often changes a share by 10 to 60% of itself, and typically moves a centre by 0.1 eV, or by 0.3 for an early metal's d and 0.7 for a metal's p."}, "notes": ["Our DFT code projects the states on free atoms' orbitals, made orthogonal by Löwdin's method, and our own script averages over energy, so counts and shares are approximate.", "A shell's centre is the mean energy of the middle 80% of its filled states, over all its element's atoms, and its marks are the means around their 10% and 90% points. Its count includes its share of the bonds, so a formally empty shell has one too.", "Energies are from the Fermi level, and states are counted down to −12 eV, or −17 for S 3p. A shell may have gaps between its marks, so its centre is a mean and needn't be a level. Weight in a distant band can pull a mark far out, and the centre too.", "Densities of states are of both spins, and are converged to about 5%, except beside narrow peaks and in dips. Those at the Fermi level are averaged over about 0.1 eV, so beside a steep edge they take in its tail.", "The rest of the states lies in shells that aren't named, such as most elements' outer s, or in no orbital, as between the atoms. Most metals' empty p shells aren't projected on, so their neighbours' counts and shares take in part of that weight.", "The remaining notes are on the crystal's structure and ground state.", "Without a U, r²SCAN can turn an insulating sulfide or selenide with moments into a metal, as r²SCAN did GaV₄S₈ in our tests, though most such metals had no gap in HSE06 either.", "r²SCAN can give a metal moments that are too large, or that the real one lacks, and can choose the wrong order."], "caution": "The crystal's structure or ground state is in some doubt; see the notes after the results.", "values": {"filled_shells": {"Ni 3d": {"electrons_per_atom": 8.5, "centre_eV": -2.75, "lower_mark_eV": -4.6, "upper_mark_eV": -1.5}, "Mn 3d": {"electrons_per_atom": 5.2, "centre_eV": -3.6, "lower_mark_eV": -5.1, "upper_mark_eV": -1.7}, "S 3p": {"electrons_per_atom": 4.8, "centre_eV": -3.36, "lower_mark_eV": -5.3, "upper_mark_eV": -1.2}}, "states_at_the_fermi_level_per_eV_per_atom": 0.38, "mean_states_per_eV_per_atom_in_ranges_from_the_fermi_level": {"−1.5 to 0 eV": 0.32, "−0.3 to 0 eV": 0.41, "0 to 0.3 eV": 0.31, "0 to 1.5 eV": 0.34}, "shares_at_the_fermi_level_percent": {"S 3p": 56, "Mn 3d": 32, "Ni 3d": 6, "the rest": 6}, "states_at_the_fermi_level_per_eV_per_atom_of_its_element": {"Ni 3d": 0.34, "Mn 3d": 0.6, "S 3p": 0.4}}, "structure": {"cell": {"a": 6.997, "c": 19.874}, "sites": [["Na", "9d", 0.5, 0, 0.5], ["Ni", "3a", 0, 0, 0], ["Mn", "9e", 0.5, 0, 0], ["S", "6c", 0, 0, 0.265], ["S", "18h", 0.1696, 0.8304, 0.6025]], "relaxed_in": "r²SCAN", "starting_structure": "a calculated one from the Alexandria database"}, "ground_state": {"method": "r²SCAN", "program": "our DFT code", "energy_above_hull_meV_per_atom": 60, "magnetic_order": "ferrimagnetic", "kind_of_order_is_decided_in_this_method": false}, "notes_on_the_results": {"notes": ["Within 1.5 eV of the Fermi level the density of states, per eV and atom and averaged over about 0.1 eV, is highest (0.60) at the lower end of that range. Within 1.5 eV of the Fermi level it is lowest (0.100) at −0.65 eV.", "The remaining notes are on the crystal's structure and ground state.", "The magnetic order is undecided, since the lowest states are too close to rank with confidence.", "In its magnetic order, a distortion strains the crystal by up to 1.4% and shifts atoms by up to 0.06 Å, which is averaged out in the structure that is given."]}, "run_times": {"this_property": ["Our DFT code, r²SCAN single point with density of states (15 atoms, 7×7×7 k-mesh, 13×13×13 k-mesh for the density of states, spin-polarised): 4.7 min on 16 vCPUs (Intel Xeon)."]}}